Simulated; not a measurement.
{"formula": "ZnTiO3", "space_group": "R-3c", "property": "electronic permittivity and Born charges", "method": {"name": "HSE06 perturbation theory, with the ions held, on the structure from r²SCAN", "program": "dft", "known_error": "In our tests of HSE06 on 19 crystals without moments, the electronic permittivity was typically 2% from the measured one, and at worst 35% too low."}, "notes": ["The indices and the reflectance, at normal incidence, hold well below the gap and above the vibrations, and the polarisability is by Clausius and Mossotti's relation. A single permittivity is a mean over directions, and the single index and the reflectance follow from the mean electronic permittivity. The principal indices are listed lowest first, and the birefringence is their spread.", "Tensors have x along a and y in the plane of a and b, and a Born tensor is that of the atom at its site's listed position, with a row for each direction of the field.", "The remaining notes are on the crystal's structure and ground state.", "The gap in r²SCAN is typically 20 to 30% too narrow, by our tests."], "caution": "Some of these results are doubtful; see the notes after them.", "values": {"electronic_permittivity": 5.47, "refractive_index": 2.34, "principal_refractive_indices": [2.332, 2.342, 2.342], "birefringence": 0.009, "reflectance_below_the_gap": 0.161, "electronic_polarisability_Å3_per_formula_unit": 7.31, "electronic_permittivity_tensor": [[5.48, 0, 0], [0, 5.48, 0], [0, 0, 5.44]], "born_charges_e": [{"site": "Zn", "mean": 2.31, "tensor": [[2.43, 0, 0], [0, 2.43, 0], [0, 0, 2.07]]}, {"site": "Ti", "mean": 6.54, "tensor": [[6.44, -0.75, 0], [0.75, 6.44, 0], [0, 0, 6.74]]}, {"site": "O", "mean": -2.95, "tensor": [[-2.24, 0, 0], [0, -3.67, -1.56], [0, -1.65, -2.93]]}]}, "structure": {"cell": {"a": 5.123, "c": 13.504}, "sites": [["Zn", "6a", 0, 0, 0.25], ["Ti", "6b", 0, 0, 0], ["O", "18e", 0.376, 0, 0.25]], "relaxed_in": "r²SCAN", "starting_structure": "a guess, made by putting other elements into a known structure and scaling its cell"}, "ground_state": {"method": "r²SCAN", "program": "dft", "energy_above_hull_meV_per_atom": 67, "magnetic_order": "none"}, "notes_on_the_results": {"notes": ["The structure's stability wasn't tested in HSE06. In r²SCAN a vibration at Γ is imaginary, at 137i cm⁻¹.", "The remaining notes are on the crystal's structure and ground state.", "Another structure of this formula, one from the Materials Project in space group R-3, lies 58 meV per atom below the crystal."]}, "run_times": {"this_property": ["HSE06 single point (10 atoms, 50 k-points): 9 s on 16 vCPUs (AMD EPYC).", "HSE06 DFPT permittivity and Born charges with their ground state (10 atoms, 50 k-points, further k-points of its own for the field's response): 32 s on 16 vCPUs (AMD EPYC).", "Together these used 11 vCPU-minutes."]}}